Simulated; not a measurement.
{"material": "amorphous SiO₂/largely crystalline HfO₂ with an oxide layer of Rb, at 10.9×10¹⁴ cations/cm²", "family": "thinner and thicker dipole layers between amorphous silica and largely crystalline hafnia", "design": {"dopant": "Rb", "codopant": null, "share": 50, "cations": 12}, "added_cations_1e14_per_cm2": {"Rb": 10.88}, "method": "Learned potentials made this structure. NEP89 quenched the two films, and PET-MAD relaxed them, and then, with every mass set to 25 u, melted the middle of the stack at 5000 K, held it at 3200 K for 4.5 ps, cooled it to 1400 K in 9 ps and then to 100 K, and relaxed it. r²SCAN at 500 eV (PAW, Γ point, dipole correction) then relaxed it for up to 12 steps, towards 0.12 eV/Å. Atoms tagged 0 stayed where the potentials put them, and those tagged 2 moved as one body. The undoped stacks' and crystalline oxides' values were calculated beforehand in the DFT code, with the same PAW files. A threshold shift is the vacuum step of a blank, which is the same stack with a layer of HfO₂, less this stack's. The blank's layer has as many cations as this one. What HSE06 adds to the blank is taken from a blank with eight. No cell was tested for whether bonds still join the silica to the hafnia.", "check_against_measurements": "At this dose the method failed its check. With La, Al and Y, mean shifts from the blank were 0.37 V off, where predicting no shift gives 0.29, though the three came out in the measured order. From the stack with no layer, which wasn't the check's zero, they were 0.20 V off. The measured values were interpolated or scaled from other doses, and the other elements and quantities are unchecked at this one. No measured shift was compared for Rb.", "limits": "There is no silicon channel, gate metal or fixed charge, and the layer was put at the interface by hand. The potentials have no explicit long-range electrostatics. PET-MAD's energies favour large dipoles more than r²SCAN's do, so it probably exaggerates differences between layers. The slab's free faces can set its gap. The melt's height is fixed by an assumed volume for each oxide, which the added thickness mostly repeats.", "note": "This is one small glass. Its step scatters from glass to glass by 0.6 to 1.2 V, depending on the layer, so only the mean of many is a prediction. A state's shares are as the DFT code divides it among the atoms, and another division would give other shares.", "zero_of_the_shifts": "The blank only adds HfO₂ to HfO₂, which should shift nothing, yet its vacuum step lies 0.41 ± 0.05 V from that of the stack with no layer, for an unknown cause. So the zero of these shifts is unsure by about that much, and those from the blank were mostly more negative than the measured ones.", "threshold_shift_of_all_cells_V": {"mean": -2.973, "standard_error": 0.124, "cells": 98, "mean_from_the_stack_with_no_layer": -2.576}, "r2SCAN": {"vacuum_step_hafnia_less_silica_eV": 1.861, "slab_gap_eV": 2.099, "highest_filled_state_shares": {"Si": 0.0, "O": 0.94, "Hf": 0.05, "Rb": 0.01}, "lowest_empty_state_shares": {"Si": 0.14, "O": 0.58, "Hf": 0.0, "Rb": 0.27}, "threshold_shift_V": -3.79, "largest_force_left_eV_per_angstrom": 1.239, "dopants": {"Rb": {"effective_coordination_number": 4.17, "oxygen_bond_angstrom": 2.791, "share_of_its_oxygens_on_Si": 0.53, "share_of_its_oxygens_on_Hf": 0.53}}, "Si_O_Si_bridges": 44, "oxygens_on_one_Si": 8, "O_O_bonds": 0}, "structure_from_the_learned_potentials": {"cell_angstrom": [10.5, 10.5, 31.0], "elements": "Si Si O O Si O O Si O Si Si Si O O O O Si Si O O O O Si O O O O O Si O Si O O O O O Si O Si O Si O O O O O O O O O Si O Si Si Si Si O Si O O O O O Si Si O O O O O O Si O Hf O Hf O O O O O O O O O Hf O Hf Hf O O O O O O Hf Hf O Hf Hf O O O O O O Hf Hf O Hf Hf Hf O O Hf O Hf O O Hf O Hf O O Hf Hf O Hf O O O O O O Hf O O O O Hf O Hf O O Rb Rb O Rb Rb Rb O Rb Rb O O Rb O Rb Rb O Rb Rb", "tags": "011000010001101000101101010110100101011010111000000101110001111011010101222121111121211212211212111121122221112122212222222212112221112211221111111111111111111111", "positions_angstrom": [[4.136, 7.156, 6.39], [0.234, 3.86, 13.074], [7.717, 2.587, 11.282], [8.192, 3.64, 8.708], [0.783, 10.255, 6.042], [3.46, 0.611, 9.074], [5.888, 6.121, 8.609], [1.5, 6.211, 14.542], [10.328, 5.417, 7.987], [1.398, 2.364, 6.536], [1.23, 7.497, 5.961], [5.514, 6.364, 11.475], [9.264, 3.294, 13.293], [1.045, 3.868, 6.112], [5.072, 2.333, 10.2], [9.166, 0.664, 8.907], [3.33, 0.616, 7.467], [4.938, 7.411, 9.005], [5.086, 4.824, 10.968], [4.761, 0.127, 6.927], [0.212, 9.6, 16.618], [6.967, 7.062, 10.895], [5.347, 4.935, 7.587], [5.168, 10.209, 11.064], [4.253, 4.158, 8.496], [0.551, 4.826, 14.342], [7.31, 9.97, 7.143], [1.086, 6.757, 10.182], [1.992, 2.182, 11.299], [4.71, 5.647, 6.271], [8.514, 3.533, 10.272], [0.608, 2.029, 7.917], [0.932, 1.259, 5.407], [3.222, 1.209, 11.684], [3.703, 7.352, 7.949], [2.713, 3.46, 10.548], [5.804, 9.42, 7.211], [6.7, 2.9, 13.773], [8.486, 6.64, 10.612], [8.168, 1.87, 6.762], [10.441, 1.657, 9.324], [9.794, 10.191, 6.638], [2.918, 5.81, 15.011], [8.297, 0.773, 13.183], [0.425, 4.848, 11.798], [0.265, 6.257, 5.518], [1.03, 7.616, 7.591], [5.348, 8.243, 6.143], [2.071, 10.156, 7.06], [5.714, 8.797, 8.715], [7.937, 3.423, 7.135], [10.025, 2.953, 10.178], [8.584, 0.428, 7.385], [4.365, 0.888, 10.47], [4.282, 3.739, 10.059], [0.523, 6.438, 11.718], [6.418, 3.913, 6.958], [10.377, 4.962, 6.425], [2.784, 7.264, 5.533], [4.468, 7.259, 10.534], [1.055, 1.125, 10.401], [8.486, 5.051, 10.777], [0.647, 7.237, 15.496], [0.256, 6.779, 8.756], [7.915, 2.299, 12.956], [5.493, 6.464, 13.017], [2.973, 2.084, 6.837], [9.234, 7.263, 9.285], [0.846, 8.879, 5.191], [9.526, 7.139, 11.817], [8.918, 4.305, 6.18], [0.921, 8.199, 16.887], [3.564, 0.333, 25.745], [10.184, 7.33, 24.282], [6.05, 2.081, 23.981], [8.498, 5.607, 21.707], [6.048, 5.58, 23.989], [4.441, 7.337, 22.034], [7.285, 7.292, 21.973], [7.191, 5.578, 20.028], [9.929, 3.918, 22.13], [2.202, 0.304, 22.25], [0.799, 9.079, 23.989], [7.664, 2.731, 19.83], [0.797, 5.581, 23.995], [0.41, 7.396, 20.207], [2.531, 8.248, 17.134], [2.271, 2.082, 25.374], [3.539, 9.251, 21.69], [8.813, 3.83, 25.75], [8.774, 2.086, 23.786], [1.856, 8.77, 20.657], [9.935, 0.285, 22.242], [3.526, 2.088, 23.79], [7.544, 0.435, 21.58], [10.184, 3.831, 24.278], [3.505, 1.937, 21.488], [4.722, 2.508, 19.939], [4.346, 8.653, 17.876], [8.615, 2.132, 21.604], [6.049, 9.08, 23.986], [1.856, 5.966, 20.535], [9.828, 5.584, 20.125], [3.525, 9.079, 23.793], [3.562, 3.83, 25.748], [8.771, 5.58, 23.793], [2.27, 5.579, 25.378], [0.845, 0.186, 20.803], [5.649, 7.234, 18.086], [8.406, 9.149, 21.595], [2.27, 9.079, 25.377], [0.651, 3.958, 20.33], [8.813, 0.333, 25.74], [8.811, 7.33, 25.752], [7.519, 9.079, 25.374], [9.922, 7.349, 22.046], [10.187, 0.331, 24.273], [6.372, 3.829, 25.799], [3.522, 5.58, 23.792], [7.521, 2.082, 25.37], [3.561, 7.33, 25.746], [4.937, 0.331, 24.275], [6.374, 0.332, 25.799], [1.122, 3.829, 25.805], [3.419, 5.391, 21.667], [7.519, 5.579, 25.376], [4.676, 5.458, 20.149], [6.101, 3.862, 20.528], [1.124, 0.332, 25.8], [1.121, 7.333, 25.809], [6.371, 7.331, 25.802], [0.264, 7.353, 18.128], [7.385, 3.861, 22.086], [2.406, 1.13, 19.925], [4.933, 3.83, 24.274], [8.773, 9.077, 23.791], [10.308, 1.997, 20.372], [5.113, 10.064, 16.884], [0.799, 2.082, 23.986], [4.934, 7.328, 24.276], [4.496, 8.89, 19.866], [5.98, 7.252, 20.287], [4.742, 0.33, 22.072], [2.286, 3.621, 21.476], [5.633, 0.07, 14.106], [0.008, 9.927, 13.942], [9.9, 9.275, 20.105], [8.14, 8.616, 17.489], [6.297, 0.543, 19.243], [7.715, 9.896, 10.9], [1.4, 6.977, 12.966], [3.0, 5.448, 17.823], [3.213, 1.892, 17.648], [7.305, 8.685, 19.927], [4.723, 3.801, 22.175], [2.552, 9.011, 11.143], [1.283, 2.639, 12.703], [9.853, 1.519, 17.778], [8.979, 5.053, 17.755], [0.906, 3.733, 18.435], [7.624, 5.462, 14.253], [4.237, 3.975, 13.594]]}, "structure_after_r2SCAN": {"cell_angstrom": [10.5, 10.5, 31.0], "elements": "Si Si O O Si O O Si O Si Si Si O O O O Si Si O O O O Si O O O O O Si O Si O O O O O Si O Si O Si O O O O O O O O O Si O Si Si Si Si O Si O O O O O Si Si O O O O O O Si O Hf O Hf O O O O O O O O O Hf O Hf Hf O O O O O O Hf Hf O Hf Hf O O O O O O Hf Hf O Hf Hf Hf O O Hf O Hf O O Hf O Hf O O Hf Hf O Hf O O O O O O Hf O O O O Hf O Hf O O Rb Rb O Rb Rb Rb O Rb Rb O O Rb O Rb Rb O Rb Rb", "tags": "011000010001101000101101010110100101011010111000000101110001111011010101222121111121211212211212111121122221112122212222222212112221112211221111111111111111111111", "positions_angstrom": [[4.136, 7.156, 6.39], [0.344, 3.898, 13.01], [7.735, 2.68, 11.292], [8.192, 3.64, 8.708], [0.783, 10.255, 6.042], [3.46, 0.611, 9.074], [5.888, 6.121, 8.609], [1.627, 6.192, 14.429], [10.328, 5.417, 7.987], [1.398, 2.364, 6.536], [1.23, 7.497, 5.961], [5.575, 6.302, 11.412], [9.348, 3.425, 13.246], [1.045, 3.868, 6.112], [5.067, 2.236, 10.206], [9.166, 0.664, 8.907], [3.33, 0.616, 7.467], [4.938, 7.411, 9.005], [5.15, 4.753, 10.927], [4.761, 0.127, 6.927], [0.593, 9.649, 16.397], [7.031, 7.04, 10.906], [5.347, 4.935, 7.587], [5.239, 10.159, 11.104], [4.253, 4.158, 8.496], [0.709, 4.813, 14.286], [7.31, 9.97, 7.143], [1.14, 6.744, 10.117], [2.025, 2.098, 11.288], [4.71, 5.647, 6.271], [8.562, 3.573, 10.261], [0.608, 2.029, 7.917], [0.932, 1.259, 5.407], [3.215, 1.106, 11.706], [3.703, 7.352, 7.949], [2.757, 3.386, 10.552], [5.804, 9.42, 7.211], [6.84, 3.019, 13.817], [8.563, 6.673, 10.631], [8.168, 1.87, 6.762], [10.455, 1.642, 9.325], [9.794, 10.191, 6.638], [3.047, 5.802, 14.848], [8.423, 0.9, 13.17], [0.549, 4.886, 11.75], [0.265, 6.257, 5.518], [1.03, 7.616, 7.591], [5.348, 8.243, 6.143], [2.071, 10.156, 7.06], [5.714, 8.797, 8.715], [7.937, 3.423, 7.135], [10.047, 2.95, 10.163], [8.584, 0.428, 7.385], [4.34, 0.765, 10.503], [4.316, 3.656, 10.042], [0.648, 6.484, 11.663], [6.418, 3.913, 6.958], [10.377, 4.962, 6.425], [2.784, 7.264, 5.533], [4.515, 7.23, 10.547], [1.052, 1.101, 10.386], [8.611, 5.088, 10.736], [0.828, 7.245, 15.369], [0.256, 6.779, 8.756], [8.026, 2.425, 12.945], [5.551, 6.368, 12.968], [2.973, 2.084, 6.837], [9.256, 7.305, 9.279], [0.846, 8.879, 5.191], [9.635, 7.167, 11.807], [8.918, 4.305, 6.18], [1.276, 8.237, 16.68], [3.866, 0.31, 25.546], [10.486, 7.308, 24.083], [6.352, 2.058, 23.782], [8.818, 5.578, 21.523], [6.35, 5.557, 23.79], [4.757, 7.312, 21.855], [7.568, 7.267, 21.826], [7.486, 5.579, 19.851], [10.229, 3.913, 21.913], [2.512, 0.298, 22.042], [1.1, 9.056, 23.79], [7.968, 2.736, 19.59], [1.098, 5.559, 23.796], [0.724, 7.382, 20.041], [2.914, 8.248, 16.704], [2.573, 2.059, 25.174], [3.843, 9.227, 21.502], [9.114, 3.807, 25.551], [9.075, 2.063, 23.587], [2.159, 8.751, 20.484], [10.233, 0.264, 22.032], [3.828, 2.065, 23.59], [7.849, 0.425, 21.369], [10.485, 3.808, 24.08], [3.806, 1.913, 21.29], [5.018, 2.503, 19.726], [4.674, 8.597, 17.653], [8.921, 2.108, 21.405], [6.35, 9.057, 23.787], [2.148, 5.944, 20.386], [10.126, 5.581, 19.907], [3.826, 9.056, 23.594], [3.864, 3.808, 25.549], [9.072, 5.557, 23.594], [2.572, 5.557, 25.179], [1.152, 0.162, 20.605], [5.949, 7.182, 17.568], [8.718, 9.144, 21.414], [2.572, 9.056, 25.178], [0.956, 3.951, 20.142], [9.114, 0.31, 25.541], [9.113, 7.308, 25.553], [7.821, 9.056, 25.175], [10.21, 7.331, 21.852], [10.489, 0.308, 24.074], [6.673, 3.807, 25.6], [3.823, 5.557, 23.593], [7.823, 2.059, 25.171], [3.863, 7.307, 25.548], [5.238, 0.308, 24.076], [6.675, 0.31, 25.6], [1.423, 3.806, 25.606], [3.722, 5.354, 21.487], [7.821, 5.556, 25.178], [4.978, 5.46, 19.954], [6.403, 3.843, 20.33], [1.426, 0.309, 25.601], [1.423, 7.31, 25.61], [6.673, 7.308, 25.603], [0.737, 7.419, 17.971], [7.69, 3.827, 21.873], [2.71, 1.103, 19.706], [5.235, 3.808, 24.075], [9.075, 9.054, 23.592], [10.613, 1.987, 20.173], [5.376, 10.061, 16.672], [1.101, 2.06, 23.787], [5.236, 7.306, 24.077], [4.797, 8.761, 19.649], [6.289, 7.224, 20.221], [5.047, 0.295, 21.825], [2.594, 3.596, 21.265], [5.925, 0.526, 14.321], [0.164, 9.899, 13.729], [10.189, 9.248, 19.906], [8.549, 8.482, 17.392], [6.581, 0.511, 19.062], [7.759, 9.92, 10.949], [1.561, 6.984, 12.894], [3.23, 5.484, 17.73], [3.528, 1.96, 17.486], [7.586, 8.644, 19.75], [5.025, 3.77, 21.965], [4.019, 8.327, 13.823], [1.316, 2.619, 12.67], [10.202, 1.494, 17.576], [9.086, 4.821, 17.691], [1.207, 3.725, 18.242], [7.512, 5.562, 14.551], [4.262, 3.871, 13.516]]}, "run_times": ["melt and quench of 2 cells with the learned potential PET-MAD, 64 runs (162 atoms): 3,650 to 7,437 s each on 4 vCPUs (AMD EPYC).", "r²SCAN relaxation, 106 runs (162 atoms): 187 to 972 s each on 16 vCPUs (AMD EPYC, Intel Xeon).", "HSE06 single point, 4 runs (162 atoms): 448 to 1,031 s each on 16 vCPUs (AMD EPYC, Intel Xeon).", "r²SCAN relaxation (162 atoms): 435 s on 16 vCPUs (AMD EPYC)."]}